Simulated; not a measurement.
{"formula": "Y2Zr8O19", "space_group": "P-4m2", "property": "infrared spectrum", "method": {"name": "r²SCAN, from the harmonic vibrations at Γ and the Born charges", "program": "dft", "known_error": "In our tests of r²SCAN on 200 measured infrared and Raman lines of 41 crystals, half of the frequencies were within 1.6% and nine in ten within 7%, soft ones worst, but no intensity was compared with a measurement."}, "notes": ["By symmetry, the optical modes are 13A1, seen in Raman spectra alone; and 15B2 + 28E, seen in both Raman and infrared spectra.", "Only a few kinds of bond are examined in naming a mode's motion, so it may also stretch others.", "The lines are at their harmonic, transverse frequencies, and a negative one is imaginary. Stability away from Γ wasn't calculated. Intensities are areas, averaged over directions and for a mole of the formula as it's written. A relative one has the largest as 100, and is null where symmetry forbids the line. Brackets give the direction of the field that is absorbed. Only the main shares of the kinetic energy are given.", "The remaining notes are on the crystal's structure and ground state.", "The gap in r²SCAN is typically 20 to 30% too narrow, by our tests."], "structure": {"cell": {"a": 3.623, "c": 26.03}, "sites": [["Y", "2g", 0, 0.5, 0.4415], ["Zr", "2g", 0, 0.5, 0.0488], ["Zr", "2g", 0, 0.5, 0.2454], ["Zr", "2g", 0, 0.5, 0.6555], ["Zr", "2g", 0, 0.5, 0.8532], ["O", "1a", 0, 0, 0], ["O", "1b", 0.5, 0.5, 0], ["O", "1c", 0.5, 0.5, 0.5], ["O", "2e", 0, 0, 0.1017], ["O", "2e", 0, 0, 0.2028], ["O", "2e", 0, 0, 0.3031], ["O", "2e", 0, 0, 0.4022], ["O", "2f", 0.5, 0.5, 0.0942], ["O", "2f", 0.5, 0.5, 0.1898], ["O", "2f", 0.5, 0.5, 0.287], ["O", "2f", 0.5, 0.5, 0.3855]], "relaxed_in": "r²SCAN", "starting_structure": "a calculated one from the Alexandria database"}, "values": {"infrared_active_lines": 43, "strongest_line_cm-1": null, "as_calculated_for_the_unstable_structure": {"strongest_line_cm-1": 297, "its_intensity_km_per_mol": 6557, "total_intensity_km_per_mol": 34873, "highest_polar_longitudinal_frequency_cm-1": 704, "lines": [{"frequency_cm-1": -54, "symmetry": "B2 (∥ c)", "relative_intensity": 0, "raman_active": true, "kinetic_energy": "O 85%", "motion": "stretches Zr–O"}, {"frequency_cm-1": 34, "symmetry": "E (⊥ c)", "relative_intensity": 0, "raman_active": true, "kinetic_energy": "Zr 53%, Y 24%, O 22%"}, {"frequency_cm-1": 37, "symmetry": "E (⊥ c)", "relative_intensity": 0, "raman_active": true, "kinetic_energy": "Zr 69%, O 24%"}, {"frequency_cm-1": 59, "symmetry": "E (⊥ c)", "relative_intensity": 0, "raman_active": true, "kinetic_energy": "Zr 80%"}, {"frequency_cm-1": 73, "symmetry": "E (⊥ c)", "relative_intensity": 0, "raman_active": true, "kinetic_energy": "Y 44%, O 30%, Zr 26%"}, {"frequency_cm-1": 89, "symmetry": "E (⊥ c)", "relative_intensity": 0, "raman_active": true, "kinetic_energy": "Zr 83%"}, {"frequency_cm-1": 93, "symmetry": "A1", "relative_intensity": null, "raman_active": true, "kinetic_energy": "Zr 61%, O 25%"}, {"frequency_cm-1": 113, "symmetry": "E (⊥ c)", "relative_intensity": 19, "raman_active": true, "kinetic_energy": "O 78%, Zr 19%"}, {"frequency_cm-1": 121, "symmetry": "B2 (∥ c)", "relative_intensity": 0, "raman_active": true, "kinetic_energy": "O 37%, Zr 33%, Y 29%"}, {"frequency_cm-1": 121, "symmetry": "E (⊥ c)", "relative_intensity": 9, "raman_active": true, "kinetic_energy": "Zr 84%, O 16%"}, {"frequency_cm-1": 129, "symmetry": "E (⊥ c)", "relative_intensity": 3, "raman_active": true, "kinetic_energy": "Zr 88%"}, {"frequency_cm-1": 130, "symmetry": "E (⊥ c)", "relative_intensity": 13, "raman_active": true, "kinetic_energy": "Zr 75%, O 25%"}, {"frequency_cm-1": 137, "symmetry": "E (⊥ c)", "relative_intensity": 16, "raman_active": true, "kinetic_energy": "Zr 51%, O 49%", "motion": "stretches Zr–O"}, {"frequency_cm-1": 155, "symmetry": "E (⊥ c)", "relative_intensity": 2, "raman_active": true, "kinetic_energy": "Y 49%, Zr 44%"}, {"frequency_cm-1": 166, "symmetry": "A1", "relative_intensity": null, "raman_active": true, "kinetic_energy": "Zr 42%, O 30%, Y 28%"}, {"frequency_cm-1": 173, "symmetry": "E (⊥ c)", "relative_intensity": 35, "raman_active": true, "kinetic_energy": "O 86%", "motion": "stretches Zr–O"}, {"frequency_cm-1": 193, "symmetry": "E (⊥ c)", "relative_intensity": 28, "raman_active": true, "kinetic_energy": "O 72%, Y 27%"}, {"frequency_cm-1": 200, "symmetry": "B2 (∥ c)", "relative_intensity": 0, "raman_active": true, "kinetic_energy": "Zr 57%, O 23%, Y 20%"}, {"frequency_cm-1": 231, "symmetry": "E (⊥ c)", "relative_intensity": 75, "raman_active": true, "kinetic_energy": "O 83%, Zr 17%", "motion": "stretches Zr–O"}, {"frequency_cm-1": 245, "symmetry": "A1", "relative_intensity": null, "raman_active": true, "kinetic_energy": "Zr 59%, Y 21%, O 20%"}, {"frequency_cm-1": 262, "symmetry": "A1", "relative_intensity": null, "raman_active": true, "kinetic_energy": "O 83%"}, {"frequency_cm-1": 271, "symmetry": "B2 (∥ c)", "relative_intensity": 0, "raman_active": true, "kinetic_energy": "Zr 74%"}, {"frequency_cm-1": 272, "symmetry": "E (⊥ c)", "relative_intensity": 4, "raman_active": true, "kinetic_energy": "O 93%", "motion": "stretches Y–O"}, {"frequency_cm-1": 297, "symmetry": "B2 (∥ c)", "relative_intensity": 100, "raman_active": true, "kinetic_energy": "O 79%, Zr 20%"}, {"frequency_cm-1": 299, "symmetry": "A1", "relative_intensity": null, "raman_active": true, "kinetic_energy": "Zr 73%"}, {"frequency_cm-1": 310, "symmetry": "E (⊥ c)", "relative_intensity": 21, "raman_active": true, "kinetic_energy": "O 93%", "motion": "stretches Zr–O"}, {"frequency_cm-1": 313, "symmetry": "B2 (∥ c)", "relative_intensity": 9, "raman_active": true, "kinetic_energy": "Zr 87%"}, {"frequency_cm-1": 330, "symmetry": "B2 (∥ c)", "relative_intensity": 36, "raman_active": true, "kinetic_energy": "O 87%", "motion": "stretches Zr–O"}, {"frequency_cm-1": 337, "symmetry": "A1", "relative_intensity": null, "raman_active": true, "kinetic_energy": "Zr 96%"}, {"frequency_cm-1": 351, "symmetry": "E (⊥ c)", "relative_intensity": 39, "raman_active": true, "kinetic_energy": "O 91%", "motion": "stretches Zr–O"}, {"frequency_cm-1": 380, "symmetry": "E (⊥ c)", "relative_intensity": 52, "raman_active": true, "kinetic_energy": "O 90%", "motion": "stretches Zr–O"}, {"frequency_cm-1": 396, "symmetry": "A1", "relative_intensity": null, "raman_active": true, "kinetic_energy": "O 91%"}, {"frequency_cm-1": 442, "symmetry": "B2 (∥ c)", "relative_intensity": 1, "raman_active": true, "kinetic_energy": "O 97%"}, {"frequency_cm-1": 446, "symmetry": "E (⊥ c)", "relative_intensity": 40, "raman_active": true, "kinetic_energy": "O 92%", "motion": "stretches Zr–O"}, {"frequency_cm-1": 479, "symmetry": "E (⊥ c)", "relative_intensity": 14, "raman_active": true, "kinetic_energy": "O 93%", "motion": "stretches Zr–O"}, {"frequency_cm-1": 484, "symmetry": "E (⊥ c)", "relative_intensity": 0, "raman_active": true, "kinetic_energy": "O 99%", "motion": "stretches Zr–O"}, {"frequency_cm-1": 495, "symmetry": "E (⊥ c)", "relative_intensity": 3, "raman_active": true, "kinetic_energy": "O 99%", "motion": "stretches Y–O"}, {"frequency_cm-1": 499, "symmetry": "A1", "relative_intensity": null, "raman_active": true, "kinetic_energy": "O 94%"}, {"frequency_cm-1": 515, "symmetry": "E (⊥ c)", "relative_intensity": 0, "raman_active": true, "kinetic_energy": "O 99%", "motion": "stretches Zr–O"}, {"frequency_cm-1": 524, "symmetry": "B2 (∥ c)", "relative_intensity": 1, "raman_active": true, "kinetic_energy": "O 98%"}, {"frequency_cm-1": 554, "symmetry": "E (⊥ c)", "relative_intensity": 0, "raman_active": true, "kinetic_energy": "O 100%", "motion": "stretches Zr–O"}, {"frequency_cm-1": 555, "symmetry": "B2 (∥ c)", "relative_intensity": 2, "raman_active": true, "kinetic_energy": "O 92%", "motion": "stretches Y–O and Zr–O"}, {"frequency_cm-1": 567, "symmetry": "A1", "relative_intensity": null, "raman_active": true, "kinetic_energy": "O 94%", "motion": "stretches Zr–O"}, {"frequency_cm-1": 576, "symmetry": "B2 (∥ c)", "relative_intensity": 0, "raman_active": true, "kinetic_energy": "O 92%"}, {"frequency_cm-1": 589, "symmetry": "E (⊥ c)", "relative_intensity": 0, "raman_active": true, "kinetic_energy": "O 100%", "motion": "stretches Zr–O"}, {"frequency_cm-1": 608, "symmetry": "E (⊥ c)", "relative_intensity": 0, "raman_active": true, "kinetic_energy": "O 100%", "motion": "stretches Zr–O"}, {"frequency_cm-1": 618, "symmetry": "E (⊥ c)", "relative_intensity": 0, "raman_active": true, "kinetic_energy": "O 99%", "motion": "stretches Zr–O"}, {"frequency_cm-1": 643, "symmetry": "A1", "relative_intensity": null, "raman_active": true, "kinetic_energy": "O 81%"}, {"frequency_cm-1": 647, "symmetry": "B2 (∥ c)", "relative_intensity": 0, "raman_active": true, "kinetic_energy": "O 83%"}, {"frequency_cm-1": 651, "symmetry": "A1", "relative_intensity": null, "raman_active": true, "kinetic_energy": "O 81%, Zr 19%", "motion": "stretches Zr–O"}, {"frequency_cm-1": 656, "symmetry": "B2 (∥ c)", "relative_intensity": 0, "raman_active": true, "kinetic_energy": "O 84%, Zr 16%", "motion": "stretches Zr–O"}, {"frequency_cm-1": 660, "symmetry": "A1", "relative_intensity": null, "raman_active": true, "kinetic_energy": "O 88%", "motion": "stretches Zr–O"}, {"frequency_cm-1": 666, "symmetry": "B2 (∥ c)", "relative_intensity": 0, "raman_active": true, "kinetic_energy": "O 92%", "motion": "stretches Zr–O"}, {"frequency_cm-1": 671, "symmetry": "E (⊥ c)", "relative_intensity": 4, "raman_active": true, "kinetic_energy": "O 96%", "motion": "stretches Y–O"}, {"frequency_cm-1": 676, "symmetry": "A1", "relative_intensity": null, "raman_active": true, "kinetic_energy": "O 95%", "motion": "stretches Zr–O"}, {"frequency_cm-1": 695, "symmetry": "B2 (∥ c)", "relative_intensity": 0, "raman_active": true, "kinetic_energy": "O 99%", "motion": "stretches Zr–O"}]}}, "ground_state": {"method": "r²SCAN", "program": "dft", "energy_above_hull_meV_per_atom": 103, "magnetic_order": "none"}, "notes_on_the_results": {"notes": ["No line or strength counts as a value, since the structure is unstable.", "The Born charges, as means over directions and each element's atoms, are 3.86 for Y, 5.47 for Zr and −2.71 for O. A line's dipole needn't follow from the mean Born charges, since their principal values run from −3.50 to −2.07 for O.", "An imaginary frequency means that in r²SCAN the crystal would distort along that vibration. Moving the atoms along the vibration at 54i cm⁻¹ would lower the space group to Pmm2."]}, "run_times": {"this_property": ["r²SCAN DFPT Γ-point phonons, permittivity and Born charges with their ground state (29 atoms, 64 k-points, further k-points of its own for the field's response): 3.7 min on 16 vCPUs (AMD EPYC)."]}}